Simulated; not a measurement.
{"reaction": "[Zr(OH)₄(H₂O)₂] + C₅H₂F₆O₂ ⇌ [Zr(C₅HF₆O₂)(OH)₃(H₂O)] + 2 H₂O", "what": "Exchange of hydroxide, oxide or water for C₅H₂F₆O₂, to give Zr(IV) with 1 × hexafluoroacetylacetonate, at a net charge of 0", "ligand": {"name": "hexafluoroacetylacetonate", "as_a_neutral_molecule": "C₅H₂F₆O₂", "SMILES_without_its_movable_protons,_and_with_its_donors_numbered": "FC(F)(F)C(=[O:1])[CH-:3]C(C(F)(F)F)=[O:2]"}, "about": "An equilibrium in water at 25 °C and infinite dilution, of the sort that decides what wet etches, cleans and polishes dissolve and keep in solution. A complex here has one central atom, and is given in its lowest form found, with whatever number of bound waters that has. Ions and ligands are crossed to fill series, so many of these species would really precipitate, polymerise or react further, or form too slowly to be seen, and none of that is considered.", "series": ["Exchange of hydroxide, oxide or water for C₅H₂F₆O₂, to give M(IV) with 1 × hexafluoroacetylacetonate, at a net charge of 0", "Exchange of hydroxide, oxide or water for L, with a charge of 0, to give Zr(IV) with 1 × L, at a net charge of 0", "Exchange of hydroxide, oxide or water for C₅H₂F₆O₂, to give Zr(IV) with n × hexafluoroacetylacetonate, at a net charge of 0", "Exchange of hydroxide, oxide or water for C₅H₂F₆O₂, to give Zr(IV) with 1 × hexafluoroacetylacetonate, at a net charge of q"], "method": {"solvent": "There are two models of the water, both inside a continuum. The fuller one gives each solute 12 explicit outer waters, beyond any that are bound to its centre. The other has no outer waters. The continuum has no hydrogen bonds, and hydrates small or highly charged ions too weakly, so without outer waters a reaction that neutralises charge is often too favourable by many powers of ten.", "structures": "The learned potential OrbMol-v2, with a cheap continuum and corrections from DFT, searched the number of bound waters, the donors, the protons' places, the shape and the conformation. The lowest forms were then relaxed in B3LYP-D4 by PySCF, in C-PCM water with SMD's radii, with def2-SVP on H to F, def2-TZVP on heavier atoms (less the main groups' f functions), and diffuse functions on N, chalcogens and halogens. They were ranked by their free energy in ωB97M-V, the main method, less 8 kJ/mol for each bound water, which is our estimate of its gain from outer waters. The lowest was given outer waters, as were any close second and any likely form with one or two more bound waters, which may last only among outer ones. The lowest of those was then taken, by that method and the potential's vibrations, or by DFT's own where those were in doubt. It's used in every method. The model with no outer waters uses the form from which that cluster was begun, which needn't be its own lowest. Except under its clusters, a species is described below as it is with no outer waters.", "outer_waters": "The learned potential searched about 250 arrangements of the outer waters on that form, and B3LYP-D4 relaxed the whole of the likeliest cluster in which the solute keeps its protons and ligands. Its vibrations are from one-sided differences of DFT's forces, less the potential's estimate of their anharmonic error. A solute X has the chemical potential of X(H₂O)₁₂, less that of (H₂O)₁₂ at a twelfth of the liquid's concentration. One minimum so stands for the liquid's many arrangements. Bound waters may come off as it relaxes, which leaves more than 12 outer ones, and those further ones are subtracted at water's own chemical potential. The solute's conformation isn't searched again among the waters, so it may keep an inner hydrogen bond that they would really open. A free ligand, or an ion with only water's ligands, usually has the mean of two or three independent searches. Any CCSD(T) value with outer waters is ωB97M-V's, plus what CCSD(T) changes in the reaction without them, in which each proton is for this counted as H₃O⁺ less H₂O. There is none if a species has another form among the waters.", "free_energies": "All methods share the terms for nuclear motion: a rigid rotor with B3LYP-D4's unscaled harmonic vibrations, from differences of its forces, with Grimme's free-rotor entropy for modes under about 100 cm⁻¹. Small imaginary wavenumbers, which waters' nearly free turns often give, count as real. The terms include the spin's multiplicity and the symmetry number, which for a complex and its clusters is that of its donors on the nearest ideal polyhedron, halved if it's chiral and its ligand isn't. A linear complex has the whole molecule's, if that is larger. Other forms, conformers and orbital degeneracy aren't counted. Solutes are at 1 mol/L, and water is the pure liquid.", "stand_ins": "So it searched again, with a closed-shell element standing in for the centre, for the outer waters of [Zr(OH)₄(H₂O)₂], and for the outer waters of [Zr(C₅HF₆O₂)(OH)₃(H₂O)]. DFT relaxed both results with the real element, and the second was taken if it was clearly lower or a new form.", "open_forms": "Where one of the free ligand's lowest forms was closed by a hydrogen bond from an acidic OH, its open conformers were searched too, and the lowest was also given outer waters, unless it lay far higher.", "energies": "Final energies are single points by PySCF, in the def2-TZVPD basis with density fitting, in SMD's continuum of water at 25 °C, with SMD18's radii for Br and I and at least 2 Å for each metal. Elements past Kr have def2's scalar-relativistic core potentials, and there is no other relativity, no spin–orbit coupling and no counterpoise correction. The second continuum is C-PCM, with 1.2 times the van der Waals radii (1.32 Å for H, and at least 2.4 Å for metals) and no surface tensions. The values in a vacuum are on the same structures. There most ions with two or more negative charges don't bind their last electrons, which only the basis holds in. ", "water": "With outer waters, a water molecule's chemical potential is the step from (H₂O)₁₂ to (H₂O)₁₃, by the means of about 16 searches of each. Without them, it's that of one molecule in the continuum, at 55.34 mol/L.", "properties": "Charges, spins and Wiberg's bond orders are of ωB97M-V's orbitals in SMD, in intrinsic atomic orbitals that are built on the free atoms' Hartree–Fock orbitals. The frontier levels are that calculation's too, where the lowest empty one is often a diffuse state, and the dipole is about the centre of mass.", "tests": "Of 464 species that were searched again with twice the starts, 13 came out over 14 kJ/mol lower with outer waters, which is 2.5 powers of ten in a constant, and 13 as much higher. The largest fall was 25 kJ/mol. Of 925 searches of outer waters on ions that had several, 1 ended over 25 kJ/mol above their middle one, or the lower of two. Such a stray is left out, but wouldn't be noticed in a complex with a ligand, which nearly always has only one. In 189 reactions with no outer waters, ωB97M-V/def2-QZVPPD was 2.9 kJ/mol from the main method on average (4.2% of their free energies' mean size). In 189 reactions with no outer waters, ωB97M-V by Psi4 was 0.9 kJ/mol from the main method on average (1.3% of their free energies' mean size).", "runs": "The runs below include those on rival forms, whose warnings needn't apply to the forms that are used."}, "results": [{"model": "with 12 outer waters", "equation": "[Zr(OH)₄(H₂O)₂] + C₅H₂F₆O₂ ⇌ [Zr(C₅HF₆O₂)(OH)₃(H₂O)] + 2 H₂O", "known_error": "We found too few measured constants of this sort to check it. As a rough guide, this is the check of our binding constants. Against 553 binding constants that were measured, or follow from measured constants, ωB97M-V's values with 12 outer waters were 2.5 powers of ten off on average (50% of their mean size), with a mean error of +1.8.", "scatter": "Independent searches of one solute's outer waters scatter by about 6 kJ/mol, which here is a standard deviation of about 1.3 in the value.", "log₁₀ K of exchange": {"ωB97M-V": 9.9, "PBE0-D3(BJ)": 11.0, "r²SCAN-D4": 10.1}, "agreement": "The 3 methods agree in sign, and span 1.1, or 11% of ωB97M-V's value. They share the structures and the model of the water, whose errors aren't in that spread."}, {"model": "with no outer waters", "equation": "[Zr(OH)₄(H₂O)₂] + C₅H₂F₆O₂ ⇌ [Zr(C₅HF₆O₂)(OH)₃(H₂O)] + 2 H₂O", "known_error": "We found too few measured constants of this sort to check it. As a rough guide, this is the check of our binding constants. Against 553 binding constants that were measured, or follow from measured constants, ωB97M-V's values with no outer waters were 9.3 powers of ten off on average (185% of their mean size), with a mean error of +9.3.", "log₁₀ K of exchange": {"ωB97M-V": 10.7, "PBE0-D3(BJ)": 11.0, "r²SCAN-D4": 10.8, "LC-ωPBE-D3(BJ)": 11.1}, "agreement": "The 4 methods agree in sign, and span 0.4, or 4% of ωB97M-V's value. They share the structures and the model of the water, whose errors aren't in that spread.", "in_another_continuum": {"ωB97M-V in C-PCM": 10.4}}], "free_energy's_parts_kJ_per_mol": {"ωB97M-V energy in a vacuum": -68.0, "ωB97M-V SMD solvation": 13.7, "B3LYP-D4 nuclear motion, with spin and symmetry": -6.9, "total with no outer waters": -61.2, "ωB97M-V change to the model with outer waters": 4.8, "total with 12 outer waters": -56.4}, "species": [{"species": "[Zr(OH)₄(H₂O)₂]", "spin": "singlet", "coordination_number": 6, "shape": "distorted octahedral", "opposite_each_other": ["H₂O and OH", "H₂O and OH", "OH and OH"], "bonds_to_the_centre": [{"donor": "OH", "B3LYP-D4_lengths_Å": [2.015, 2.015, 2.033, 2.061], "ωB97M-V_bond_orders": [0.83, 0.83, 0.79, 0.7]}, {"donor": "H₂O", "B3LYP-D4_lengths_Å": [2.362, 2.386], "ωB97M-V_bond_orders": [0.27, 0.25]}], "ωB97M-V_charges_e": {"Zr": 1.71, "H₂O, on average": 0.15, "OH, on average": -0.51}, "most_positive_proton": {"on": "O", "ωB97M-V_charge_e": 0.434, "B3LYP-D4_bond_length_Å": 0.97}, "ωB97M-V_levels_eV": {"highest filled": -10.62, "lowest empty": 0.563}, "ωB97M-V_dipole_D": 12.21, "ωB97M-V_SMD_solvation_energy_kJ_per_mol": -176.8, "B3LYP-D4_zero_point_energy_kJ_per_mol": 250.1, "symmetry_number": 2, "searched": {"relaxations by the learned potential": 264, "constitutions ranked by DFT": 14, "forms that DFT began to relax": 6}, "other_forms": [{"form": "[Zr(OH)₄(H₂O)]", "spin": "singlet", "shape": "trigonal bipyramidal", "donors": {"OH": 4, "H₂O": 1}, "free_energy_above_it_with_no_outer_waters_kJ_per_mol": {"ωB97M-V": 7.4, "PBE0-D3(BJ)": 0.7, "r²SCAN-D4": 7.3, "LC-ωPBE-D3(BJ)": 3.1}}, {"form": "[Zr(OH)₄(H₂O)₃]", "spin": "singlet", "shape": "capped octahedral", "donors": {"H₂O": 3, "OH": 4}, "free_energy_above_it_with_no_outer_waters_kJ_per_mol": {"ωB97M-V": 27.1, "PBE0-D3(BJ)": 32.0, "r²SCAN-D4": 24.3, "LC-ωPBE-D3(BJ)": 34.2}}], "its_clusters_with_outer_waters": [{"hydrogen_bonds_given_to_the_outer_waters": 7, "hydrogen_bonds_taken_from_them": 5, "ωB97M-V_charge_on_them_e": 0.01, "B3LYP-D4_bonds_to_the_centre_Å": {"OH": [2.018, 2.043, 2.054, 2.1], "H₂O": [2.294, 2.315]}, "ωB97M-V_chemical_potential_less_that_with_no_outer_waters_kJ_per_mol": -18.4}, {"hydrogen_bonds_given_to_the_outer_waters": 7, "hydrogen_bonds_taken_from_them": 4, "ωB97M-V_charge_on_them_e": 0.1, "B3LYP-D4_bonds_to_the_centre_Å": {"OH": [2.018, 2.028, 2.04, 2.074], "H₂O": [2.307, 2.366]}, "ωB97M-V_chemical_potential_less_that_with_no_outer_waters_kJ_per_mol": -4.7}, {"hydrogen_bonds_given_to_the_outer_waters": 8, "hydrogen_bonds_taken_from_them": 7, "ωB97M-V_charge_on_them_e": -0.05, "B3LYP-D4_bonds_to_the_centre_Å": {"OH": [2.003, 2.031, 2.077, 2.115], "H₂O": [2.304, 2.339]}, "ωB97M-V_chemical_potential_less_that_with_no_outer_waters_kJ_per_mol": -9.5}]}, {"species": "C₅H₂F₆O₂", "spin": "singlet", "the_ligands'_movable_protons_are_on": {"carbonyl O": 1}, "conformation": "closed by a hydrogen bond from an acidic OH to another of its oxygens", "most_positive_proton": {"on": "O", "ωB97M-V_charge_e": 0.419, "B3LYP-D4_bond_length_Å": 0.996}, "ωB97M-V_most_negative_donor's_charge_e": -0.49, "ωB97M-V_levels_eV": {"highest filled": -10.153, "lowest empty": -0.49}, "ωB97M-V_dipole_D": 1.08, "ωB97M-V_SMD_solvation_energy_kJ_per_mol": -0.7, "B3LYP-D4_zero_point_energy_kJ_per_mol": 199.4, "symmetry_number": 1, "searched": {"relaxations by the learned potential": 352, "constitutions ranked by DFT": 4, "forms that DFT began to relax": 9}, "other_forms": [{"form": "C₅H₂F₆O₂", "spin": "singlet", "the_ligands'_movable_protons_are_on": {"C": 1}, "free_energy_above_it_with_no_outer_waters_kJ_per_mol": {"ωB97M-V": 6.2, "PBE0-D3(BJ)": 18.6, "r²SCAN-D4": 24.6, "LC-ωPBE-D3(BJ)": 0.3}}], "forms_compared_with_outer_waters": {"about": "Each is from its own search, and as DFT left it. Their free energies are by ωB97M-V and the learned potential's vibrations, and are unsure by about 10 kJ/mol. ", "forms": [{"form": "C₅H₂F₆O₂", "spin": "singlet", "the_ligands'_movable_protons_are_on": {"carbonyl O": 1}, "conformation": "closed by a hydrogen bond from an acidic OH to another of its oxygens", "free_energy_kJ_per_mol": 0}, {"form": "C₅H₂F₆O₂", "spin": "singlet", "the_ligands'_movable_protons_are_on": {"C": 1}, "free_energy_kJ_per_mol": 5}]}, "its_clusters_with_outer_waters": [{"hydrogen_bonds_given_to_the_outer_waters": 0, "hydrogen_bonds_taken_from_them": 2, "ωB97M-V_charge_on_them_e": -0.06, "ωB97M-V_chemical_potential_less_that_with_no_outer_waters_kJ_per_mol": 34.6}, {"hydrogen_bonds_given_to_the_outer_waters": 0, "hydrogen_bonds_taken_from_them": 1, "ωB97M-V_charge_on_them_e": -0.03, "ωB97M-V_chemical_potential_less_that_with_no_outer_waters_kJ_per_mol": 24.2}, {"hydrogen_bonds_given_to_the_outer_waters": 0, "hydrogen_bonds_taken_from_them": 2, "ωB97M-V_charge_on_them_e": -0.04, "ωB97M-V_chemical_potential_less_that_with_no_outer_waters_kJ_per_mol": 29.5}]}, {"species": "[Zr(C₅HF₆O₂)(OH)₃(H₂O)]", "spin": "singlet", "coordination_number": 6, "shape": "distorted octahedral", "opposite_each_other": ["H₂O and OH", "OH and carbonyl O of C₅HF₆O₂", "OH and carbonyl O of C₅HF₆O₂"], "bonds_to_the_centre": [{"donor": "carbonyl O of C₅HF₆O₂", "B3LYP-D4_lengths_Å": [2.239, 2.249], "ωB97M-V_bond_orders": [0.36, 0.35]}, {"donor": "OH", "B3LYP-D4_lengths_Å": [1.982, 1.988, 2.001], "ωB97M-V_bond_orders": [0.91, 0.88, 0.86]}, {"donor": "H₂O", "B3LYP-D4_lengths_Å": [2.341], "ωB97M-V_bond_orders": [0.28]}], "ωB97M-V_charges_e": {"Zr": 1.71, "C₅HF₆O₂": -0.54, "H₂O": 0.17, "OH, on average": -0.45}, "most_positive_proton": {"on": "O", "ωB97M-V_charge_e": 0.44, "B3LYP-D4_bond_length_Å": 0.971}, "ωB97M-V_levels_eV": {"highest filled": -9.757, "lowest empty": -0.589}, "ωB97M-V_dipole_D": 7.98, "ωB97M-V_SMD_solvation_energy_kJ_per_mol": -102.2, "B3LYP-D4_zero_point_energy_kJ_per_mol": 327.7, "symmetry_number": 1, "searched": {"relaxations by the learned potential": 220, "constitutions ranked by DFT": 24, "forms that DFT began to relax": 9}, "B3LYP-D4_harmonic_wavenumbers_cm⁻¹": "18i 22 34 46 50 69 82 97 103 104 110 118 140 147 153 167 185 193 197 218 248 250 272 277 282 320 331 337 346 360 362 468 486 512 528 550 564 578 582 596 618 663 741 746 779 818 833 968 1101 1104 1106 1145 1170 1179 1248 1369 1485 1575 1587 1689 3265 3746 3824 3830 3843 3848", "B3LYP-D4_atoms_Å": "Zr 0.000 0.000 0.000; F 4.812 2.650 1.358; C 4.103 1.514 1.373; F 4.788 0.592 0.675; F 4.037 1.087 2.648; C 2.679 1.671 0.794; O 2.048 0.587 0.718; C 2.225 2.944 0.430; C 0.930 3.113 -0.070; C 0.444 4.531 -0.443; F 0.052 4.563 -1.729; F 1.379 5.475 -0.277; F -0.619 4.869 0.311; O 0.062 2.223 -0.264; H 2.877 3.805 0.546; O 1.145 0.285 -2.021; O -1.763 -0.055 -0.906; O 0.591 -1.893 -0.146; O -0.617 0.151 1.897; H -0.066 0.290 2.680; H 1.026 -0.407 -2.693; H 1.455 -2.327 -0.127; H -2.379 0.600 -1.259; H 1.056 1.133 -2.487", "forms_compared_with_outer_waters": {"about": "Each is from its own search, and as DFT left it. Their free energies are by ωB97M-V and the learned potential's vibrations, and are unsure by about 10 kJ/mol. ", "forms": [{"form": "[Zr(C₅HF₆O₂)(OH)₃(H₂O)]", "spin": "singlet", "shape": "octahedral", "donors": {"carbonyl O of C₅HF₆O₂": 2, "H₂O": 1, "OH": 3}, "free_energy_kJ_per_mol": 0}, {"form": "[Zr(C₅HF₆O₂)(OH)₃(H₂O)₂]", "spin": "singlet", "shape": "capped trigonal prismatic", "donors": {"carbonyl O of C₅HF₆O₂": 2, "H₂O": 2, "OH": 3}, "free_energy_kJ_per_mol": 6}]}, "its_clusters_with_outer_waters": [{"hydrogen_bonds_given_to_the_outer_waters": 5, "hydrogen_bonds_taken_from_them": 4, "ωB97M-V_charge_on_them_e": 0.14, "B3LYP-D4_bonds_to_the_centre_Å": {"carbonyl O of C₅HF₆O₂": [2.233, 2.268], "OH": [1.982, 1.993, 2.021], "H₂O": [2.325]}, "ωB97M-V_chemical_potential_less_that_with_no_outer_waters_kJ_per_mol": 5.3}], "the_first_cluster's_B3LYP-D4_atoms_Å": "Zr 0.000 0.000 0.000; F 4.408 -0.186 2.051; C 4.477 0.535 0.919; F 5.336 1.542 1.126; F 5.001 -0.260 -0.033; C 3.066 1.009 0.500; O 2.225 0.080 0.432; C 2.856 2.370 0.239; C 1.589 2.830 -0.130; C 1.367 4.340 -0.364; F 0.817 4.554 -1.570; F 2.495 5.061 -0.296; F 0.514 4.825 0.559; O 0.545 2.146 -0.284; H 3.678 3.073 0.340; O 0.886 -0.098 -2.148; O -1.793 0.439 -0.822; O 0.124 -1.988 -0.047; O -0.390 0.353 1.911; H -0.723 1.197 2.294; H 0.384 -0.801 -2.630; H 0.953 -2.521 -0.001; H -2.251 -0.128 -1.487; H 0.913 0.716 -2.733; O -5.022 -2.722 -2.341; H -5.110 -3.445 -2.983; H -4.956 -3.169 -1.482; O 1.802 -3.550 -3.882; H 2.401 -2.954 -3.375; H 2.022 -4.444 -3.581; O 3.139 -1.723 -2.292; H 3.984 -1.272 -2.437; H 2.458 -1.016 -2.214; O -2.859 -1.089 -2.861; H -2.059 -1.648 -2.979; H -3.606 -1.706 -2.677; O 2.574 -3.276 -0.081; H 2.885 -2.764 -0.865; H 2.539 -4.197 -0.380; O -3.135 2.423 0.574; H -2.706 1.686 0.075; H -3.041 3.206 -0.015; O -1.655 2.493 -2.721; H -2.249 2.090 -3.400; H -1.638 1.817 -2.000; O -2.680 4.526 -1.223; H -2.333 3.864 -1.872; H -3.489 4.877 -1.625; O -3.262 1.086 -4.455; H -3.130 0.235 -3.965; H -2.869 0.940 -5.328; O -1.478 2.779 2.691; H -2.133 2.702 1.947; H -2.011 2.762 3.500; O 0.863 2.095 -3.626; H -0.068 2.337 -3.379; H 0.835 1.897 -4.574; O -0.446 -2.401 -2.779; H 0.283 -2.920 -3.197; H -0.303 -2.466 -1.808"}], "run_times": ["a search by a learned potential (OrbMol-v2, with a cheap continuum), with single points by B3LYP-D4 in C-PCM water in PySCF, 3 runs (3 to 21 atoms): 18 to 189 s each on 8 vCPUs (AMD EPYC).", "relaxation of the likeliest forms by B3LYP-D4 in C-PCM water, in PySCF, 3 runs (15 to 18 atoms): 235 to 309 s each on 8 vCPUs (AMD EPYC, Intel Xeon).", "a search by a learned potential (OrbMol-v2, with a cheap continuum), with single points and forces by B3LYP-D4 in C-PCM water in PySCF, 2 runs (15 to 21 atoms): 154 to 198 s each on 8 vCPUs (AMD EPYC, Intel Xeon).", "relaxation of the likeliest forms by B3LYP-D4 in C-PCM water, in PySCF (3 atoms): 17 s on 4 vCPUs (AMD EPYC).", "vibrations by B3LYP-D4 in C-PCM water, in PySCF, 2 runs (3 to 12 atoms): 5 to 289 s each on 4 vCPUs (AMD EPYC).", "def2-TZVPD single points in PySCF, in four functionals in SMD water, and in ωB97M-V also in C-PCM and a vacuum, 10 runs (3 to 18 atoms): 11 to 678 s each on 4 vCPUs (AMD EPYC, Intel Xeon).", "vibrations by B3LYP-D4 in C-PCM water, in PySCF, 5 runs (15 to 24 atoms): 212 to 1,439 s each on 16 vCPUs (AMD EPYC).", "a search for forms with more bound waters by a learned potential (OrbMol-v2, with a cheap continuum), with single points by B3LYP-D4 in C-PCM water in PySCF, 2 runs (21 to 30 atoms): 81 to 252 s each on 8 vCPUs (Intel Xeon).", "a search of outer waters by a learned potential (OrbMol-v2, with a cheap continuum), 11 runs (51 to 63 atoms): 488 to 1,641 s each on 32 vCPUs (AMD EPYC, Intel Xeon).", "relaxation with outer waters by B3LYP-D4 in C-PCM water, in PySCF, 12 runs (51 atoms): 515 to 2,836 s each on 16 vCPUs (AMD EPYC, Intel Xeon).", "a search of outer waters by a learned potential (OrbMol-v2, with a cheap continuum), with a closed-shell stand-in for the centre, 5 runs (51 to 63 atoms): 748 to 1,845 s each on 32 vCPUs (AMD EPYC, Intel Xeon).", "vibrations with outer waters by B3LYP-D4 in C-PCM water, in PySCF, 16 runs (51 to 60 atoms): 1,307 to 3,382 s each on 32 vCPUs (AMD EPYC, Intel Xeon).", "def2-TZVPD single points in PySCF, in three functionals in SMD water, 3 runs (51 atoms): 867 to 1,027 s each on 16 vCPUs (AMD EPYC, Intel Xeon).", "def2-TZVPD single points in PySCF, in three functionals in SMD water, 7 runs (51 to 60 atoms): 689 to 1,850 s each on 32 vCPUs (AMD EPYC, Intel Xeon).", "a search by a learned potential (OrbMol-v2, with a cheap continuum), with single points and forces by B3LYP-D4 in C-PCM water in PySCF (33 atoms): 1,079 s on 16 vCPUs (AMD EPYC).", "relaxation of the likeliest forms by B3LYP-D4 in C-PCM water, in PySCF (30 atoms): 1,791 s on 16 vCPUs (AMD EPYC).", "def2-TZVPD single points in PySCF, in four functionals in SMD water, and in ωB97M-V also in C-PCM and a vacuum, 3 runs (24 to 27 atoms): 1,115 to 1,876 s each on 8 vCPUs (AMD EPYC, Intel Xeon).", "def2-TZVPD single points in PySCF, in four functionals in SMD water, and in ωB97M-V also in C-PCM and a vacuum (30 atoms): 1,044 s on 16 vCPUs (AMD EPYC).", "relaxation with outer waters by B3LYP-D4 in C-PCM water, in PySCF, 4 runs (60 to 63 atoms): 1,483 to 4,466 s each on 32 vCPUs (AMD EPYC, Intel Xeon).", "def2-TZVPD single points in PySCF, in three functionals in SMD water (63 atoms): 1,700 s on 60 vCPUs (Intel Xeon)."]}